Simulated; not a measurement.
{"formula": "La2MgTiO6", "space_group": "P2_1/c", "property": "point defect", "of": {"defect": "Mg vacancy"}, "method": {"name": "DD-RSH-CAM supercell at one k-point, with the atoms held where r²SCAN left them after a search in PBEsol, and corrected for its size", "program": "VASP 6.6.1, with our DFT code for the band gap and the permittivities, and pydefect 0.10.1 for the correction", "known_error": "This sort of defect wasn't checked systematically, but donors' levels deeper than 0.1 eV were 0.4 eV from measured ones on average, and anion vacancies' 0.2 eV."}, "notes": ["Charges from +4 to −2 were calculated, in a supercell of 80 atoms whose images lie 11.1 Å apart. There, at one mean-value k-point, away from Γ, VASP relaxed 46 defect structures with PBEsol, and then, with r²SCAN, the best at each charge that the defect held. A relaxation stops, often at its first step in the second functional, once it is predicted to gain under 4 meV more in the first or 8 meV in the second, and that gain is counted. One that runs out of steps may have up to 50 meV left. The size correction (after Kumagai and Oba) uses a static permittivity of 30 to 33 by axis.", "VASP then ran DD-RSH-CAM on six of the defect's structures and on the perfect cell, with the atoms held. Those are the states that were stable in r²SCAN or might become so, and the hybrid hasn't tested any other charge. The valence-band top is the perfect cell's highest level, moved by r²SCAN's step from its k-point to the true top, and the gap of 6.2 eV is DD-RSH-CAM's by our DFT code. DD-RSH-CAM's share of exact exchange falls from 100% at short range to 21% at long range, which is the inverse of the crystal's electronic permittivity, and is half way between at 0.3 Å. Where a band edge is made of d levels whose shell isn't full, DD-RSH-CAM's gap can be far too wide: by 1 to 3 eV in the monoxides from MnO to NiO (Liu et al., 2020, J. Phys.: Condens. Matter 32, 015502). In our tests it is 0.7 eV too wide in TiO₂, whose shell is empty, and in LiCoO₂, whose cobalt has no moment, it is 6.5 eV where HSE06 gives 4.2.", "Only the nearest neighbours are listed, so longer bonds may be left out.", "The remaining notes are on the crystal's structure and ground state.", "In a wide-gap oxide of Ti, V, Nb, Ta, Mo or W, the gap in r²SCAN is typically 0 to 15% below the measured edge of absorption, by our tests."], "caution": "Some of these results are doubtful; see the notes after them.", "structure": {"cell": {"a": 5.559, "b": 5.587, "c": 9.624, "beta": 125.19}, "sites": [["La", "4e", 0.2562, 0.032, 0.7495], ["Mg", "2a", 0, 0, 0], ["Ti", "2d", 0.5, 0, 0.5], ["O", "4e", 0.1795, 0.0172, 0.257], ["O", "4e", 0.2635, 0.7087, 0.0404], ["O", "4e", 0.3341, 0.2212, 0.0421]], "relaxed_in": "r²SCAN", "starting_structure": "a measured one from the Crystallography Open Database"}, "values": {"host_band_gap_eV": 6.23, "stable_charges": null, "transition_levels": [{"charges": "+4/+2", "above_valence_band_eV": null, "below_conduction_band_eV": null}, {"charges": "+2/-2", "above_valence_band_eV": 1.78, "below_conduction_band_eV": 4.46}]}, "ground_state": {"method": "r²SCAN", "program": "our DFT code", "energy_above_hull_meV_per_atom": 0, "magnetic_order": "none"}, "notes_on_the_results": {"notes": ["As the Fermi level rises through the gap, the defect's charge seems to go from +4 to +2, then −2. (+4/+2) isn't settled: at a charge of +3, its electron might trap itself in so polar a crystal, and no distortion that would trap it was calculated. Whatever that state's energy, the charges +4 and +2 cross 1.46 eV above the valence-band top and 4.78 eV below the conduction-band bottom. The charge of +2 may not be stable at all, since the state at a charge of +3 may lie lower. (+2/−2) lies 1.78 eV above the valence-band top and 4.46 eV below the conduction-band bottom. It takes more than one electron at once (negative U), and there the charge +1 lies 0.19 eV higher, 0 lies 0.40 eV higher and −1 lies 0.26 eV higher.", "Counting from the valence-band top, the study from r²SCAN's energies, in HSE06's gap of 4.9 eV, has (+4/+2) unsettled at 0.73 eV; (+2/−2) at 1.05 eV. That puts (+2/−2) 3.89 eV below HSE06's conduction-band bottom.", "At a charge of −2, its 6 nearest O (at first 2.07 Å away) move about 0.1 Å outwards. At a charge of +2, one O atom nearby moves 1.7 Å towards the site, and then has 2 O at 1.47 Å. At a charge of +4, one O atom nearby moves 1.8 Å, into the empty site, and then has 2 O at 1.39 to 1.52 Å, while one other O atom moves 1.3 Å, and 4 atoms have between them formed 3 O–O bonds of 1.39 to 1.52 Å.", "At a charge of +4, DD-RSH-CAM leaves a force of 2.5 eV/Å, net of any in the perfect cell, on an atom, so that state might gain up to some tenths of an eV by relaxing.", "At a charge of +1 at least one starting structure didn't settle, or rearranged the whole cell, and is left out. At a charge of 0 or above, the vacancy's holes can bond the anions around it in many ways. So further starting structures brought those anions together, or moved one towards the empty site. The most promising new structures, if any, were also relaxed in r²SCAN, and count where it finds them clearly lower. A still lower one isn't ruled out.", "The study in r²SCAN has these doubts, which the hybrid hasn't tested. With the Fermi level at the valence-band top, Ti on Mg's site and a distant vacancy of Ti together cost 1.1 eV less, so there this vacancy may turn into such a pair."]}, "run_times": {"this_property": ["Our DFT code, r²SCAN DFPT permittivity and Born charges with their ground state (20 atoms, 36 k-points, further k-points of its own for the field's response): 30 s on 16 vCPUs (AMD EPYC).", "Our DFT code, RPA@r²SCAN dielectric matrix at one q-point with its ground state (20 atoms, 2 k-points, 1,019 empty bands, 150 eV screening cutoff): 25 s on 16 vCPUs (AMD EPYC).", "Our DFT code, DD-RSH-CAM single point (20 atoms, 24 k-points): 81 s on 16 vCPUs (AMD EPYC).", "Our DFT code, DD-RSH-CAM's screened stand-in single point with band energies (20 atoms, 24 k-points, bands at 3 k-points): 1.8 min on 16 vCPUs (AMD EPYC).", "Our DFT code, r²SCAN single point (20 atoms, 36 k-points): 18 s on 4 vCPUs (AMD EPYC).", "Our DFT code, HSE06 single point with band energies (20 atoms, 24 k-points, bands at 3 k-points): 62 s on 16 vCPUs (AMD EPYC).", "Our DFT code, r²SCAN single point with band energies (20 atoms, 72 k-points, bands at 4 k-points): 31 s on 4 vCPUs (AMD EPYC).", "Our DFT code, r²SCAN DFPT Γ-point phonons, permittivity and Born charges with their ground state (20 atoms, 36 k-points, further k-points of its own for the field's response): 52 s on 16 vCPUs (AMD EPYC).", "pydefect, finite-size charge corrections, 53 runs: 2 to 3 s each on 4 vCPUs, summing to 2.2 min.", "Its runs, timed or not, include those on the perfect crystal, and the semilocal search for the defect's structures."]}}